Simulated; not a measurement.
{"property": "capture of carriers at a defect's level", "host": "germanium", "formula": "Ge", "space_group": "Fd-3m", "defect": "a vacancy of Ge next to an interstitial H", "symbol": "v_Ge–H_i", "level": "(0/-1)", "series": ["Capture at the levels of v_Ge–H_i in germanium", "Capture at the (0/-1) level of v_Ge in germanium, alone and with a neighbouring defect", "Capture at the (0/-1) level of H_i in germanium, alone and with a neighbouring defect"], "method": "Every value is calculated by DFT, and not measured, in our plane-wave PAW DFT code. Each is under its method's name: the screened hybrid HSE06; DD-r²SCAN, which is r²SCAN with a share of 1/ε∞ = 0.065 of unscreened exact exchange; the middle-range hybrid HISS; or plain r²SCAN, whose gap is too narrow. The cell has 216 sites, on the measured lattice (at 298 K, doi:10.1107/S0021889875010965), with a shifted 2×2×2 k-mesh and smooth cutoffs centred on 480 eV (HSE06 and HISS) and 510 eV (DD-r²SCAN and r²SCAN). The defect's runs and the band edges take large frozen cores for Ge. Each charge's start came from a search of many sites, shapes and spins in r²SCAN and HSE06, on an earlier build. HSE06 relaxed those starts. To find two states that a downhill path joins, one charge's structure is then given the other charge and relaxed. Each method relaxed both states at those spins, and followed each along the line through the minima, with closed shells kept unpolarised. Lower electronic states were searched for at both minima's structures, and not at the other points. The points take a looser SCF tolerance than the default, which moved a test's energy by under 0.2 meV. Where the carrier leaves its orbital on the defect, the difference of the two curves is extended as a straight line. Levels have Kumagai and Oba's correction (Phys. Rev. B 89, 195205), and count from that method's own band edges. Cross-sections follow Alkauskas, Yan and Van de Walle (Phys. Rev. B 90, 075202), on each method's anharmonic curves. All take HSE06's electron–phonon coupling with the bands within 26 meV of the edge, uncorrected for the cell's charge, and a point charge's Sommerfeld factor at HSE06's harmonic mean mass. That analysis is by our own code. There is no spin–orbit coupling, dispersion term, vibrational entropy or narrowing of the gap by vibrations.", "lab_check": {"result": "This kind missed most of the marks that were set before it was compared with measurements. Only its levels passed. The figures are HSE06's, mostly for Si, Ge and GaN, and no gate oxide or silicon nitride was checked.", "levels": "Passed in HSE06 and DD-r²SCAN, and missed in the other two. 55 of 57 were found, and missed by 0.13 eV on average (10% of the gap), and by up to 0.67. DD-r²SCAN's missed by 0.13, HISS's by 0.18 and r²SCAN's by 0.28. Differences within a host missed by 0.14 eV, which is 90% of their mean size, though those over 0.2 eV had the right sign in 93% of pairs. The only three in oxides (Ga₂O₃ and ZnO) were all about 0.4 eV too shallow (34 to 71% of their depth). HSE06's gaps of GaN and AlN are 8% too narrow, and the other hybrids' 5 to 16% too wide. Oxides' gaps may be further off.", "relaxation_energies": "Missed. 20 were too large by 0.17 eV on average (53% of the measured mean), as an offset and not a factor, and the other hybrids' were larger still. In GaN about 0.07 eV of that comes from how the measured ones are defined. Changes within a host were good to 28%, and those over 0.1 eV had the right sign in 96% of pairs. Ten phonon energies were 37% too low, largely as they leave out the ions beyond the cell.", "light": "Missed. All 16 energies were too low, by 0.45 eV on average (17%; DD-r²SCAN's missed by 12% and HISS's by 11%) and by up to 1.3 in ZnO, though changes over 0.2 eV within a host all had the right sign. Ten widths in GaN were within 11% on average, but their order was unreliable.", "cross_sections": "Missed badly. 30 of 44 got a value. The 16 that release under three times their relaxation energy were off by a median factor of 10, and by up to 10⁵. The other 14 were off by a median factor of about 6,000, and by up to 10¹⁰ or more, nearly all too low, as were all 7 at attractive centres.", "barriers": "Missed. The cross-sections' own had a value for only 11, which missed by 0.02 eV on average, or as much as their size. Of the 16 classical barriers on the curves, 8 were under 0.1 eV, and the rest were 0.12 to 2.3 eV. So a high barrier or a small cross-section here doesn't show that the real capture is slow."}, "known_error": "A random sample, of 69 levels of 25 defects, was repeated in HSE06 in a cell about twice as large, at one k-point. In gaps over 2 eV the levels moved by 0.3% of the gap on average, the relaxation energies by 1.5% of their mean and the barriers by 5% of theirs. In narrower gaps those were 1.3%, 7% and 27%, the last mostly in a few cases. Cross-sections typically moved under twofold, but at worst by over 10⁵ (in Ge). By the later, fuller set of those repeats, about one in nine distances between the minima, and one in seven Huang–Rhys factors, moved by 10% or more. Searching 26 crossings in all coordinates changed their barriers by about 20% of their mean, and lowered 5 by over 0.1 eV. In a small cell, VASP's HSE06 repeated 172 sums of the two relaxation energies to 0.3% of their mean in the wider gaps, and to 0.5% in the narrower. In one more it ended in another electronic state, and was 55% higher. A barrier that rests on an extended curve is rough. Searching 61 defects again, with three times the random moves, found a lower state at 7 of their 183 stable charges (4%).", "definitions": "Q is the mass-weighted distance along the straight line from the higher charge's minimum (x = 0) to the lower's (x = 1). A charge's relaxation energy is its energy at the other's structure above its own minimum. Its phonon energy is from the cell's curvature along Q about that minimum, and its Huang–Rhys factor counts the phonons in its relaxation. A barrier on the curves is the least classical energy at which the two states meet, with the carrier at its band's edge. Tunnelling or a crossing off the line can make a real activation energy far lower, and a repulsive centre's field adds to it. Marcus's is (released − λ)²/4λ, for the mean relaxation energy λ, where the two are within twofold. A capture is inverted if it releases more than the final charge's relaxation energy. Light's energies are vertical ones, between the level and that band's edge. They're given where they lie in the gap and both charges keep the carrier on the defect, and don't show that it glows. A width is at half height, for a Gaussian. It takes one vibration along the line for all those in the cell, and so is narrower than they would give wherever soft and stiff ones both take part. A cross-section is for direct capture by many phonons alone, into one final structure, and is the coefficient over √(3kT/m), with the density-of-states mass. It leaves out capture through excited or hydrogen-like states, other vibrations, Auger capture and light, so a real one can be far larger. The carrier is taken to be in its band, though many oxides trap holes by themselves. A host's atom between the sites, with an empty site beside it, has sometimes just swung aside by about 1 Å, with its bonds whole. A small v is a vacancy.", "notes_with_values_in_HSE06_unless_they_name_another_method": ["Some of these results are doubtful; see the notes after them."], "band_gap_eV": {"HSE06": 0.79, "DD-r²SCAN": 0.7, "HISS": 1.06, "r²SCAN": 0.45}, "level_above_valence_band_eV": {"HSE06": 0.17, "DD-r²SCAN": 0.16, "HISS": 0.4}, "distance_between_the_minima_u½Å": {"HSE06": 2.9, "DD-r²SCAN": 2.45, "HISS": 3.47}, "longest_move_of_an_atom_Å": {"HSE06": 0.24, "DD-r²SCAN": 0.22, "HISS": 0.31}, "states": [{"charge": 0, "net_spin_μB": 1, "structure_in_HSE06": "One H lies between the sites, with 1 Ge at 1.54 Å. A 4-fold site of Ge is empty, 1.07 Å from the H.", "relaxation_energy_eV": {"HSE06": 0.1, "DD-r²SCAN": 0.07, "HISS": 0.2}, "phonon_energy_meV": {"HSE06": 11, "DD-r²SCAN": 11, "HISS": 12}, "Huang_Rhys_factor": {"HSE06": 8.7, "DD-r²SCAN": 6.1, "HISS": 16.0}}, {"charge": -1, "net_spin_μB": 0, "structure_in_HSE06": "One H lies between the sites, with 1 Ge at 1.54 Å. A 4-fold site of Ge is empty, 1.07 Å from the H.", "relaxation_energy_eV": {"HSE06": 0.14, "DD-r²SCAN": 0.1, "HISS": 0.23}, "phonon_energy_meV": {"HSE06": 13, "DD-r²SCAN": 13, "HISS": 14}, "Huang_Rhys_factor": {"HSE06": 11.0, "DD-r²SCAN": 7.9, "HISS": 16.0}}], "electron_capture": {"reaction": "v_Ge–H_i(0) + e⁻ → v_Ge–H_i(-1)", "centre": "neutral", "energy_released_eV": {"HSE06": 0.62, "DD-r²SCAN": 0.54, "HISS": 0.66}, "barrier_rests_on_an_extended_curve_in": "DD-r²SCAN", "barrier_on_the_curves_eV": {"HSE06": "not found, as the level stops moving", "DD-r²SCAN": 1.86, "HISS": "not found, as the level stops moving"}, "Marcus's_barrier_eV": {"HSE06": 0.53, "DD-r²SCAN": 0.63, "HISS": 0.23}, "emitted_light_eV": {"HSE06": 0.48, "DD-r²SCAN": 0.44, "HISS": 0.43}, "its_width_at_0_K_eV": {"HSE06": 0.09, "DD-r²SCAN": 0.08, "HISS": 0.1}, "absorbed_light_that_frees_the_carrier_eV": {"HSE06": 0.72, "DD-r²SCAN": 0.61, "HISS": 0.86}, "direct_multiphonon_cross_section_at_300_K_cm²": {"DD-r²SCAN": "under 1e-24"}, "in_HSE06": {"coupling_eV_per_u½Å": 0.0056, "coupling_taken_at": "v_Ge–H_i(-1)", "Sommerfeld_factor_at_300_K": 1.0}}, "hole_capture": {"reaction": "v_Ge–H_i(-1) + h⁺ → v_Ge–H_i(0)", "centre": "attractive", "energy_released_eV": {"HSE06": 0.17, "DD-r²SCAN": 0.16, "HISS": 0.4}, "barrier_rests_on_an_extended_curve_in": "HSE06, DD-r²SCAN and HISS", "barrier_on_the_curves_eV": {"HSE06": 0.04, "DD-r²SCAN": 0.09, "HISS": 0.08}, "Marcus's_barrier_eV": {"HSE06": 0.01, "DD-r²SCAN": 0.02, "HISS": 0.04}, "emitted_light_eV": {"HSE06": 0.07, "DD-r²SCAN": 0.1, "HISS": 0.2}, "its_width_at_0_K_eV": {"HSE06": 0.05, "DD-r²SCAN": 0.04, "HISS": 0.1}, "absorbed_light_that_frees_the_carrier_eV": {"HSE06": 0.31, "DD-r²SCAN": 0.26, "HISS": 0.63}, "doubts_on_the_cross_section": "A value over 1.1e-13 cm² passes what s-wave scattering allows at 300 K, so it only shows that the capture is very fast.", "direct_multiphonon_cross_section_at_300_K_cm²": {"HSE06": 3.3e-13, "DD-r²SCAN": 7.2e-14, "HISS": 5.8e-14}, "its_range_among_the_hybrids_in_decades": 0.8, "in_HSE06": {"coupling_eV_per_u½Å": 0.033, "coupling_taken_at": "v_Ge–H_i(0)", "Sommerfeld_factor_at_300_K": 3.2, "coefficient_at_300_K_cm³_per_s": 6.3e-06, "cross_section_cm²": {"150 K": 3e-13, "450 K": 3e-13}, "its_activation_energy_near_300_K_eV": 0.0}}, "agreement_between_methods": {"the_level_lies": {"in the gap's lower half": "HSE06, DD-r²SCAN and HISS"}, "the_electron's_capture_is": {"inverted": "HSE06, DD-r²SCAN and HISS"}, "the_hole's_capture_is": {"inverted": "HSE06, DD-r²SCAN and HISS"}, "range_of_λ_among_the_hybrids_as_percent_of_its_mean": 96}, "atoms_in_HSE06": {"orbital_that_takes_the_carrier": "By Löwdin's projections at x = 0.5 and one k-point, which can make like atoms differ, it has 24% on Ge4 (mostly p) and 10% on Ge3 (mostly p), and 20% on the half of the atoms that is furthest from the defect.", "bonds_and_near_distances_that_change_most_Å_from_0_to_-1": ["Ge2–Ge4 3.589 → 3.389", "Ge3–Ge4 3.591 → 3.392", "Ge1–Ge4 4.016 → 3.846", "Ge4–Ge9 2.452 → 2.479", "Ge4–Ge7 2.473 → 2.500", "Ge8–Ge4 2.473 → 2.499", "Ge3–Ge5 2.565 → 2.584", "Ge2–Ge6 2.565 → 2.584", "Ge8–Ge10 2.468 → 2.455"], "shortest_distances_between_a_vacancy's_neighbours_Å": ["Ge–Ge 3.17 → 3.05 (4.00 in the perfect crystal)", "Ge–Ge 3.59 → 3.39 (4.00 in the perfect crystal)", "Ge–Ge 3.59 → 3.39 (4.00 in the perfect crystal)", "Ge–Ge 3.94 → 3.91 (4.00 in the perfect crystal)", "Ge–Ge 3.94 → 3.91 (4.00 in the perfect crystal)", "Ge–Ge 4.02 → 3.85 (4.00 in the perfect crystal)"], "columns": "atom | place at x = 0, in Å from the defect's middle | move to x = 1, in Å | moments at x = 0 and 1, in μB", "nearest_atoms": ["H1 | -0.29 0.35 0.29 | -0.02 -0.03 0.02 | 0.01 0.00", "Ge1 | -1.20 1.17 1.20 | -0.01 -0.01 0.01 | 0.01 0.00", "Ge2 | -0.79 -1.71 -1.45 | 0.02 -0.01 0.06 | 0.05 0.00", "Ge3 | 1.45 -1.71 0.79 | -0.06 -0.01 -0.02 | 0.05 0.00", "Ge4 | 1.63 0.93 -1.63 | -0.14 -0.13 0.14 | 0.34 0.00", "Ge5 | 2.96 -0.37 2.37 | -0.02 0.00 -0.03 | 0.01 0.00", "Ge6 | -2.37 -0.37 -2.96 | 0.03 0.00 0.02 | 0.01 0.00", "Ge7 | 3.07 2.44 -0.31 | -0.03 -0.02 -0.08 | 0.04 0.00", "Ge8 | 0.31 2.45 -3.07 | 0.08 -0.02 0.03 | 0.04 0.00", "Ge9 | 3.11 -0.35 -3.11 | -0.04 0.08 0.04 | 0.04 0.00", "Ge10 | 1.71 3.88 -4.51 | 0.00 0.00 0.00 | 0.04 0.00"]}, "curves_in_HSE06": {"columns": "x | Q in u½Å | the cell's energy in eV above its own minimum, of v_Ge–H_i(0) | of v_Ge–H_i(-1). Brackets mark a point that the curve leaves out, as one charge's electrons are changing their state there or before it, and a dash one that wasn't obtained.", "points": ["-4.76 | -13.80 | (2.600) | –", "-3.51 | -10.18 | (1.234) | –", "-2.24 | -6.49 | (0.450) | (0.863)", "-1.10 | -3.18 | 0.149 | (0.444)", "0.00 | 0.00 | 0.000 | 0.143", "0.25 | 0.72 | 0.007 | 0.086", "0.50 | 1.45 | 0.028 | 0.040", "0.75 | 2.17 | 0.060 | 0.010", "1.00 | 2.90 | 0.096 | 0.000", "1.92 | 5.56 | (0.334) | 0.155", "2.80 | 8.11 | (0.794) | 0.596", "3.77 | 10.93 | – | 1.366", "4.94 | 14.31 | – | 2.542"]}, "host_crystal": {"primitive_cell_Å": ["0.0000 2.8289 -2.8289", "-2.8285 -2.8288 0.0000", "0.0000 2.8289 2.8289"], "supercell_matrix": [[3, 6, 3], [3, 0, 3], [3, 0, -3]], "nearest_image_Å": 17, "means_over_directions_in_HSE06": {"optical_permittivity": 15.36, "static_permittivity": 15.4}, "masses_of_one_band_and_valley_in_HSE06": {"electron": {"density_of_states": 0.21, "harmonic_mean": 0.12}, "hole": {"density_of_states": 0.39, "harmonic_mean": 0.077}}}, "notes_on_the_results": {"notes_with_values_in_HSE06_unless_they_name_another_method": ["In the search for starts v_Ge–H_i(-1) had another spin within 0.1 eV, so its spin is undecided.", "At the other charge's structure v_Ge–H_i(-1) has a lower electronic state than the one whose values are given: by 0.06 eV in DD-r²SCAN (net spin 2 μB) and 0.18 eV in HISS (net spin 0 μB).", "In HSE06 and HISS the level stops moving along the line before it reaches the conduction band. An excited state, which an extended curve may follow, or other motions could still take it there, so this doesn't show that electrons are captured slowly.", "In r²SCAN a carrier spread over the cell on relaxing, so there are no values."]}, "run_times": ["HSE06 relaxation and search for lower electronic states in our DFT code, 2 runs (216 atoms): 64 to 69 s each on one H200.", "HSE06 relaxation and search for lower electronic states in our DFT code (216 atoms): 53 s on one H100.", "HSE06 in our DFT code: both charges' relaxations, the points of both curves, and the searches for lower electronic states (216 atoms): 624 s on one H200.", "HSE06 relaxation of the perfect supercell, and band edges in the primitive cell, in our DFT code (216 atoms): 23 s on one H200.", "HSE06 electron–phonon couplings with the band edges in our DFT code (216 atoms): 541 s on one H200.", "DD-r²SCAN in our DFT code: both charges' relaxations, the points of both curves, and the searches for lower electronic states (216 atoms): 907 s on one H200.", "DD-r²SCAN relaxation of the perfect supercell, and band edges in the primitive cell, in our DFT code (216 atoms): 24 s on one H200.", "HISS in our DFT code: both charges' relaxations, the points of both curves, and the searches for lower electronic states (216 atoms): 656 s on one H200.", "HISS relaxation of the perfect supercell, and band edges in the primitive cell, in our DFT code (216 atoms): 38 s on one H200.", "r²SCAN in our DFT code: both charges' relaxations, the points of both curves, and the searches for lower electronic states (216 atoms): 5,781 s on 32 vCPUs (AMD EPYC).", "r²SCAN relaxation of the perfect supercell, and band edges in the primitive cell, in our DFT code (216 atoms): 76 s on 32 vCPUs (AMD EPYC)."]}